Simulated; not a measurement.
{"formula": "Cs2NaLuF6", "space_group": "Fm-3m", "property": "orbital make-up of the electronic states", "method": {"name": "r²SCAN, with Löwdin's projections of the states", "program": "our DFT code", "known_error": "In our tests on 61 crystals, our DFT code and VASP agreed within 0.05 eV on a centre and 1 point on a share nine times in ten, but another choice of orbitals often changes a share by 10 to 60% of itself, and typically moves a centre by 0.1 eV, or by 0.3 for an early metal's d and 0.7 for a metal's p."}, "notes": ["Our DFT code projects the states on free atoms' orbitals, made orthogonal by Löwdin's method, and our own script averages over energy, so counts and shares are approximate.", "A shell's centre is the mean energy of the middle 80% of its filled states, over all its element's atoms, and its marks are the means around their 10% and 90% points. Its count includes its share of the bonds, so a formally empty shell has one too.", "What a shell has below the lowest energy that is counted, as in the 2s bands of N, O and F, is left out, so its count can be short.", "Energies are from the valence-band top, and states are counted down to −12 eV, or −17 for Cs 5p. A shell may have gaps between its marks, so its centre is a mean and needn't be a level. Weight in a distant band can pull a mark far out, and the centre too.", "The shares of the highest filled and the lowest empty state are means over any states that are degenerate with them. Those within 0.3 eV can differ, since a flatter band nearby can outweigh that state.", "The empty d shell of Cs isn't projected on, so the other atoms' shares take in part of that weight.", "The d shell of Lu is wide enough to take in part of the neighbours' states, so its weight in the filled states can be too high.", "r²SCAN puts Lu's filled 4f levels too high, so their centre is too shallow, and their share of the highest filled states can be too high.", "These states are calculated without spin–orbit coupling, which would split Cs 5p and Lu 4f.", "The remaining notes are on the crystal's structure and ground state.", "r²SCAN puts Lu's filled 4f levels above fluorine's 2p band, so a fluoride's gap can be too narrow in r²SCAN. In our tests two Lu fluorides' gaps lay 1.2 to 1.3 eV under those with Y in place of Lu, against 0.2 to 0.3 in HSE06.", "The gap of a halide in r²SCAN is typically 25 to 35% too narrow, by our tests."], "caution": "Some of these results are doubtful; see the notes after them.", "values": {"filled_shells": {"Cs 5p": {"electrons_per_atom": 5.9, "centre_eV": -5.12, "lower_mark_eV": -5.4, "upper_mark_eV": -3.7}, "Lu 5d": {"electrons_per_atom": 1.1, "centre_eV": -2.49, "lower_mark_eV": -5.1, "upper_mark_eV": -1.8}, "Lu 4f": {"electrons_per_atom": 14.0, "centre_eV": -0.3, "lower_mark_eV": -1.3, "upper_mark_eV": 0.0}, "F 2p": {"electrons_per_atom": 5.7, "centre_eV": -1.73, "lower_mark_eV": -2.6, "upper_mark_eV": -0.9}}, "shares_within_0.3_eV_of_the_valence_band_top_percent": {"Lu 4f": 83, "F 2p": 16, "the rest": 1}, "shares_within_0.3_eV_of_the_conduction_band_bottom_percent": {"F 2p": 1, "the rest": 99}, "shares_of_the_highest_filled_state_percent": {"Lu 4f": 74, "F 2p": 26, "the rest": 1}, "shares_of_the_lowest_empty_state_percent": {"the rest": 100}}, "structure": {"cell": {"a": 8.966}, "sites": [["Cs", "8c", 0.25, 0.25, 0.25], ["Na", "4a", 0, 0, 0], ["Lu", "4b", 0.5, 0.5, 0.5], ["F", "24e", 0.2615, 0, 0]], "relaxed_in": "r²SCAN", "starting_structure": "a calculated one from the Alexandria database"}, "ground_state": {"method": "r²SCAN", "program": "our DFT code", "energy_above_hull_meV_per_atom": 0, "magnetic_order": "none"}, "notes_on_the_results": {"notes": ["The highest energy at which Cs 5p holds most of the states is −4.76 eV, and the next band begins 1.70 eV above that.", "The rest of the states lies in shells that aren't named, such as most elements' outer s, or in no orbital, as between the atoms. At the conduction-band bottom it is so large that the named shells are a poor description. Most metals' empty p shells aren't projected on, so their neighbours' counts and shares take in part of that weight."]}, "run_times": {"this_property": ["Our DFT code, r²SCAN single point with density of states (10 atoms, 5×5×5 k-mesh, 11×11×11 k-mesh for the density of states): 7 s on 16 vCPUs (Intel Xeon)."]}}